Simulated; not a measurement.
{"formula": "La8CO4N3", "space_group": "R-3m", "property": "relaxed structure and formation energy", "method": {"name": "r²SCAN", "program": "dft", "known_error": "On compounds other than oxides and halides in our tests, it missed measured formation enthalpies by 0.06 eV per atom and volumes by 1.6% on average. Its competing phases and elements may have used any of our builds. Put on one zero, their energies agreed within 0.13 meV per atom in nine of ten, but about one magnetic run in fifty ended in another state."}, "notes": ["A learned potential took the relaxation's first steps, and DFT finished it. No distortion of lower symmetry was looked for, except any that an order of spins or orbitals brings, so the crystal may be unstable against one.", "The hull is built from a list of measured and predicted phases of these elements, in the same method. Most of those were relaxed by a learned potential and then loosely by DFT, which in a few left the potential's cell as it was.", "The states at the Fermi level are averaged over about 0.1 eV.", "A label such as La1 counts that element's sites, in the structure's order.", "The formation energy is relative to double hcp La, graphite, O₂ molecules and N₂ molecules.", "Our list of phases has no other structure of this formula, so none was compared."], "values": {"formation_energy_eV_per_atom": -2.2, "energy_above_hull_meV_per_atom": 6, "cohesive_energy_eV_per_atom": 6.25, "band_gap_eV": 0.0, "states_at_fermi_level_per_eV_per_atom": 0.28, "unenhanced_sommerfeld_coefficient_mJ_per_K2_per_mol_of_atoms": 0.65, "density_g_per_cm3": 7.04, "volume_Å3_per_atom": 18.12, "magnetic_order": "none", "dimensions_of_bonding": 3, "is_polar": false, "nearest_neighbours_Å": {"La–N": 2.6, "La–C": 2.62, "La–O": 2.64}, "neighbours": {"La1": "3 N at 2.60 Å and 3 O at 2.65 Å [LaN₃O₃ octahedron]", "La2": "2 N at 2.61 Å, 1 C at 2.62 Å and 3 O at 2.64 Å [LaN₂CO₃ octahedron]", "C": "6 La at 2.62 Å", "O1": "6 La at 2.64 Å", "O2": "6 La (4 at 2.64 and 2 at 2.65 Å)", "N": "6 La (2 at 2.60 and 4 at 2.61 Å)"}, "shortest_distances_of_other_pairs_Å": {"La–La": 3.65}, "lowest_mixture_of_other_formulas": [{"formula": "La2ON", "space_group": "R-3m", "share_of_atoms": 0.75, "formation_energy_eV_per_atom": -2.375, "structure_is_from": "Alexandria"}, {"formula": "La3CO2", "space_group": "Fddd", "share_of_atoms": 0.188, "formation_energy_eV_per_atom": -2.17, "structure_is_by_analogy": true}, {"formula": "LaC", "space_group": "P-1", "share_of_atoms": 0.062, "formation_energy_eV_per_atom": -0.287, "structure_is_from": "Alexandria"}], "energy_above_that_mixture_meV_per_atom": 6}, "structure": {"cell": {"a": 7.437, "c": 18.157}, "sites": [["La", "6c", 0, 0, 0.2524], ["La", "18h", 0.1671, 0.8329, 0.0821], ["C", "3a", 0, 0, 0], ["O", "3b", 0, 0, 0.5], ["O", "9d", 0.5, 0, 0.5], ["N", "9e", 0.5, 0, 0]], "relaxed_in": "r²SCAN", "before_relaxation": {"source": "a guess, made by putting other elements into another crystal's structure, and relaxing or resizing it with learned potentials", "space_group": "R-3m", "cell": {"a": 7.406, "c": 18.149}, "sites": [["La", "6c", 0, 0, 0.2527], ["La", "18h", 0.1665, 0.8335, 0.0816], ["C", "3a", 0, 0, 0], ["O", "3b", 0, 0, 0.5], ["O", "9d", 0.5, 0, 0.5], ["N", "9e", 0.5, 0, 0]]}}, "notes_on_the_results": {"notes": ["Through its 3 O and 3 N, La1 shares edges with 12 La, and corners with 6 La (La–N/O–La 180°). Through its 1 C, 3 O and 2 N, La2 shares edges with 12 La, and corners with 6 La (La–N/C/O–La 180°).", "The relaxed crystal is itself among the listed phases, one built by analogy with a form of Ce₈CO₄N₃.", "No lower state came from starting with parallel spins."]}, "run_times": {"relaxation_and_ground_state": ["The learned potential PET-MAD, first guess at the structure, which DFT may not use (16 atoms): 10 s on 4 vCPUs (Intel Xeon).", "r²SCAN single point, 4 runs (16 atoms): from 14 s (3×3×3 k-mesh, spin-polarised) to 22 s (5×5×5 k-mesh, spin-polarised, light settings) on 4 vCPUs (AMD EPYC), summing to 71 s.", "r²SCAN single point (16 atoms, 9×9×9 k-mesh): 17 s on 16 vCPUs (AMD EPYC).", "r²SCAN relaxation (16 atoms, 5×5×5 k-mesh, 5 steps): 13 s on 16 vCPUs (AMD EPYC).", "r²SCAN single point with band energies (16 atoms, 196 k-points, bands at 101 k-points): 19 s on 16 vCPUs (AMD EPYC).", "Together these used 18 vCPU-minutes."]}}